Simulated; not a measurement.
{"formula": "OsTe2", "space_group": "Pa-3", "property": "an insulator's gap by GW with its levels iterated, and r²SCAN's screening held", "method": {"name": "evGW₀, starting from the crystal as relaxed in HSE06", "program": "our DFT code", "in_general": "The quasiparticle levels are put back into the Green's function until they reproduce themselves, while the orbitals and the screening stay r²SCAN's. That suits s and p semiconductors, and fails where r²SCAN's bands are poor. Spin–orbit coupling and phonons are left out. On nine simple solids it missed measured gaps, with phonons' effect removed, by 0.1 eV on average and 0.4 at worst. Our DFT code calculates the first step and VASP the further cycles. Our own scripts extrapolate the first step in plane waves and k-points, add the cycles' change, and interpolate onto denser bands.", "caveats": ["Those differ slightly, which adds to the error of any difference between the runs, and can by itself fail a check."]}, "structure": {"cell": {"a": 6.398}, "sites": [["Os", "4a", 0, 0, 0], ["Te", "8c", 0.374, 0.374, 0.374]], "relaxed_in": "HSE06", "starting_structure": "a measured one from the Crystallography Open Database"}, "values": {"band_gap_by_evGW₀_in_eV": null, "least_direct_gap_by_evGW₀_in_eV": null}, "notes_on_the_results": {"notes": ["evGW₀: no result. Its first step moves a filled level above an empty one. Either r²SCAN has the bands at the gap in the wrong order, or our one step of GW wrongly closes a narrow gap, as its incomplete basis wrongly narrows r²SCAN's in pyrite. It counts as no value, but on 64 k-points and with nothing extrapolated, the start's gap was 0.15 eV, and G₀W₀'s was −0.06."]}, "run_times": {"this_calculation": ["Our DFT code, G₀W₀@r²SCAN quasiparticle energies with their ground state, 2 runs (12 atoms, 691 bands, 100 eV screening cutoff): 4.6 min (32 k-points) and 18 min (4×4×4 k-mesh) on 16 vCPUs (Intel Xeon).", "Our DFT code, G₀W₀@r²SCAN quasiparticle energies with their ground state, 3 runs (12 atoms, 4 k-points): from 57 s (691 bands, 100 eV screening cutoff) to 6.6 min (1,356 bands, 165 eV screening cutoff) on 4 vCPUs (AMD EPYC), summing to 9.5 min.", "Our DFT code, G₀W₀@r²SCAN quasiparticle energies with their ground state (12 atoms, 4 k-points, 2,589 bands, 260 eV screening cutoff): 41 s on 16 vCPUs (AMD EPYC).", "Together these used 6.9 vCPU-hours."]}}